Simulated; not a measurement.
{"formula": "La3Pt4Al4", "space_group": "Immm", "property": "orbital make-up of the electronic states", "method": {"name": "r²SCAN, with Löwdin's projections of the states", "program": "our DFT code", "known_error": "In our tests on 61 crystals, our DFT code and VASP agreed within 0.05 eV on a centre and 1 point on a share nine times in ten, but another choice of orbitals often changes a share by 10 to 60% of itself, and typically moves a centre by 0.1 eV, or by 0.3 for an early metal's d and 0.7 for a metal's p."}, "notes": ["Our DFT code projects the states on free atoms' orbitals, made orthogonal by Löwdin's method, and our own script averages over energy, so counts and shares are approximate.", "A shell's centre is the mean energy of the middle 80% of its filled states, over all its element's atoms, and its marks are the means around their 10% and 90% points. Its count includes its share of the bonds, so a formally empty shell has one too.", "Energies are from the Fermi level, and states are counted down to −12 eV, or −17 for La 5d and Al 3p. A shell may have gaps between its marks, so its centre is a mean and needn't be a level. Weight in a distant band can pull a mark far out, and the centre too.", "Densities of states are of both spins, and are converged to about 5%, except beside narrow peaks and in dips. Those at the Fermi level are averaged over about 0.1 eV, so beside a steep edge they take in its tail.", "The rest of the states lies in shells that aren't named, such as most elements' outer s, or in no orbital, as between the atoms. Most metals' empty p shells aren't projected on, so their neighbours' counts and shares take in part of that weight.", "The d shell of La is wide enough to take in part of the neighbours' states, so its weight in the filled states and at the Fermi level can be too high.", "The f shell of La is empty in the free atom, so its count is mixed in from other states, and its weight in the filled states and at the Fermi level depends much on the projection.", "These states are calculated without spin–orbit coupling, which would split Pt 5d."], "values": {"filled_shells": {"La 5d": {"electrons_per_atom": 2.2, "centre_eV": -2.96, "lower_mark_eV": -5.9, "upper_mark_eV": -0.4}, "La 4f": {"electrons_per_atom": 0.2, "centre_eV": -2.3, "lower_mark_eV": -4.3, "upper_mark_eV": -0.3}, "Pt 5d": {"electrons_per_atom": 9.0, "centre_eV": -3.69, "lower_mark_eV": -4.9, "upper_mark_eV": -2.6}, "Al 3p": {"electrons_per_atom": 2.1, "centre_eV": -3.09, "lower_mark_eV": -6.7, "upper_mark_eV": -0.5}}, "states_at_the_fermi_level_per_eV_per_atom": 0.43, "mean_states_per_eV_per_atom_in_ranges_from_the_fermi_level": {"−1.5 to 0 eV": 0.48, "−0.3 to 0 eV": 0.48, "0 to 0.3 eV": 0.41, "0 to 1.5 eV": 0.51}, "shares_at_the_fermi_level_percent": {"La 5d": 41, "Al 3p": 29, "Pt 5d": 11, "La 4f": 4, "the rest": 15}, "states_at_the_fermi_level_per_eV_per_atom_of_its_element": {"La 5d": 0.65, "La 4f": 0.071, "Pt 5d": 0.13, "Al 3p": 0.34}}, "structure": {"cell": {"a": 4.218, "b": 7.406, "c": 14.451}, "sites": [["La", "2a", 0, 0, 0], ["La", "4j", 0.5, 0, 0.3829], ["Pt", "4h", 0, 0.2189, 0.5], ["Pt", "4i", 0, 0, 0.2208], ["Al", "8l", 0, 0.307, 0.3189]], "relaxed_in": "r²SCAN", "starting_structure": "a calculated one from the Alexandria database"}, "ground_state": {"method": "r²SCAN", "program": "our DFT code", "energy_above_hull_meV_per_atom": 0, "magnetic_order": "none"}, "notes_on_the_results": {"notes": ["Within 1.5 eV of the Fermi level the density of states, per eV and atom and averaged over about 0.1 eV, is highest (0.61) at +0.50 eV. Within 1.5 eV of the Fermi level it is lowest (0.31) at the lower end of that range."]}, "run_times": {"this_property": ["Our DFT code, r²SCAN single point with density of states (11 atoms, 9×9×9 k-mesh, 16×16×16 k-mesh for the density of states): 91 s on 16 vCPUs (AMD EPYC)."]}}